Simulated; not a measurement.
{"formula": "ScFeZn11", "space_group": "C2/m", "property": "Bader charges", "method": {"name": "r²SCAN, with Bader's analysis of the density", "program": "our DFT code", "known_error": "In our tests on over 100 crystals, our DFT code's and VASP's mean charges of an element differed by 0.01 e in the median, and by about 0.3 e at most, in perchlorates, where our DFT code's match a calculation with all the electrons."}, "notes": ["Sites are numbered by element in the order of the structure's list, and are given only where an element's atoms differ by 0.05 e or more.", "A Bader charge is not an oxidation state: in a salt it's usually smaller, and in an alloy it also counts how the atoms share the space.", "Our own script averages the atoms' charges, and gives any maximum of the density on a bond between two like atoms of a non-metal or metalloid to those atoms.", "Electrons between the atoms, as in an electride, count as an atom's unless the density has a maximum there.", "The remaining notes are on the crystal's structure and ground state.", "r²SCAN puts the magnetic metals Cr, Fe and Co too low in energy beside many of their compounds, so one that has been made can seem unstable, most of all where that element is among its competing phases.", "r²SCAN can give a metal moments that are too large, or that the real one lacks, and can choose the wrong order."], "structure": {"cell": {"a": 5.033, "b": 12.287, "c": 6.618, "beta": 112.31}, "sites": [["Sc", "2a", 0, 0, 0], ["Fe", "2c", 0, 0, 0.5], ["Zn", "2d", 0, 0.5, 0.5], ["Zn", "4e", 0.25, 0.25, 0], ["Zn", "8j", 0.1143, 0.3933, 0.2159], ["Zn", "8j", 0.1651, 0.1727, 0.3522]], "relaxed_in": "r²SCAN", "starting_structure": "a calculated one from the Alexandria database"}, "values": {"mean_charges_e": {"Sc": 1.54, "Fe": -0.03, "Zn": -0.14}, "charges_of_unlike_sites_e": {"Zn1": -0.14, "Zn2": -0.17, "Zn3": -0.18, "Zn4": -0.07}, "mean_basin_volumes_Å3": {"Sc": 12.6, "Fe": 13.3, "Zn": 14.9}}, "ground_state": {"method": "r²SCAN", "program": "our DFT code", "energy_above_hull_meV_per_atom": 33, "magnetic_order": "antiferromagnetic"}, "run_times": {"this_property": ["Our DFT code, r²SCAN single point with Bader charges (26 atoms, 240 k-points, spin-polarised): 2.0 min on 16 vCPUs (AMD EPYC)."]}}